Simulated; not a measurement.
{"formula": "Ca2LaTaO6", "space_group": "C2/m", "property": "spin–orbit splittings at the band edges", "method": {"name": "r²SCAN with spin–orbit coupling", "program": "dft", "known_error": "In our tests on 11 semiconductors with no atom heavier than tellurium, r²SCAN's split-off energies were typically 5% under the measured ones (in Carrier and Wei, arXiv:cond-mat/0403409), while its gaps are usually too narrow, and its spin splittings have had only one test against measurement (Sakano et al., arXiv:1205.3005)."}, "notes": ["The bands, and so the gap, were made self-consistent with spin–orbit coupling, with no atom moved.", "The crystal has an inversion, which with time reversal keeps every level twofold, so no band's spins are split.", "Coordinates of k are in the reciprocal axes of the conventional cell.", "The remaining notes are on the crystal's structure and ground state.", "In a wide-gap oxide of Ti, V, Nb, Ta, Mo or W, the gap in r²SCAN is typically 0 to 15% below the measured edge of absorption, by our tests."], "values": {"r²SCAN_gap_without_the_coupling_eV": 3.94, "r²SCAN_gap_with_the_coupling_eV": 3.93, "valence_top_at": "near k = (0.25, 0, −0.54)", "conduction_bottom_at": "Γ", "valence_spin_splitting_meV": 0, "valence_spin_splitting_coefficient_α_eV_Å": 0, "conduction_spin_splitting_meV": 0, "conduction_spin_splitting_coefficient_α_eV_Å": 0}, "structure": {"cell": {"a": 9.95, "b": 5.895, "c": 5.799, "beta": 122.85}, "sites": [["Ca", "4i", 0.2468, 0, 0.7098], ["La", "2a", 0, 0, 0], ["Ta", "2d", 0, 0.5, 0.5], ["O", "4i", 0.284, 0, 0.1438], ["O", "8j", 0.0795, 0.2648, 0.356]], "relaxed_in": "r²SCAN", "starting_structure": "a calculated one from the Open Quantum Materials Database"}, "ground_state": {"method": "r²SCAN", "program": "dft", "energy_above_hull_meV_per_atom": 107, "magnetic_order": "none"}, "notes_on_the_results": {"notes": ["Without the coupling, neither edge is a threefold level that lies clear of the other bands, so no split-off energy is given.", "The remaining notes are on the crystal's structure and ground state.", "The crystal lies 107 meV per atom above another structure of this formula, one from the Materials Project in space group Pc."]}, "run_times": {"this_property": ["r²SCAN+SOC single point with band energies (10 atoms, 4×4×4 k-mesh, with a search for the band edges over many further k-points): 10 s on 16 vCPUs (Intel Xeon)."]}}